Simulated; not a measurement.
{"formula": "ScCu5Zn7", "space_group": "Imm2", "property": "relaxed structure and formation energy", "method": {"name": "r²SCAN", "program": "dft", "known_error": "On alloys and other crystals with few anions or none in our tests, it missed measured formation enthalpies by 0.05 eV per atom and volumes by 1.5% on average. Its competing phases and elements may have used any of our builds. Put on one zero, their energies agreed within 0.13 meV per atom in nine of ten, but about one magnetic run in fifty ended in another state."}, "notes": ["A learned potential took the relaxation's first steps, and DFT finished it. No distortion of lower symmetry was looked for, except any that an order of spins or orbitals brings, so the crystal may be unstable against one.", "The hull is built from a list of measured and predicted phases of these elements, in the same method. Most of those were relaxed by a learned potential and then loosely by DFT, which in a few left the potential's cell as it was.", "In our tests the cohesive energies of 22 transition metals missed by 0.4 eV per atom on average, and a compound carries its elements' errors in proportion.", "The states at the Fermi level are averaged over about 0.1 eV.", "A label such as Cu1 counts that element's sites, in the structure's order.", "The formation energy is relative to hcp Sc (ferromagnetic in r²SCAN, unlike the real metal; the moments lower that metal by about 40 meV per Sc atom), fcc Cu and hcp Zn.", "Our list of phases has no other structure of this formula, so none was compared."], "values": {"formation_energy_eV_per_atom": -0.186, "energy_above_hull_meV_per_atom": 6, "cohesive_energy_eV_per_atom": 2.79, "band_gap_eV": 0.0, "states_at_fermi_level_per_eV_per_atom": 0.41, "unenhanced_sommerfeld_coefficient_mJ_per_K2_per_mol_of_atoms": 0.96, "density_g_per_cm3": 7.68, "volume_Å3_per_atom": 13.65, "magnetic_order": "none", "dimensions_of_bonding": 3, "is_polar": true, "nearest_neighbours_Å": {"Cu–Cu": 2.43, "Cu–Zn": 2.46, "Sc–Zn": 2.88}, "neighbours": {"Sc": "10 Zn at 2.88 to 3.10 Å and 10 Cu (2 at 3.03, 4 at 3.19 and 4 at 3.31 Å)", "Cu1": "4 Cu at 2.47 Å, 6 Zn (2 at 2.56 and 4 at 2.68 Å) and 2 Sc at 3.03 Å [distorted icosahedron]", "Cu2": "3 Cu (1 at 2.43, 1 at 2.46 and 1 at 2.47 Å), 7 Zn at 2.46 to 2.61 Å and 2 Sc at 3.19 and 3.31 Å [icosahedron]", "Zn1": "4 Cu at 2.58 Å, 9 Zn at 2.64 to 3.11 Å and 1 Sc at 2.97 Å", "Zn2": "6 Cu (4 at 2.60 and 2 at 2.68 Å), 7 Zn (1 at 2.64, 2 at 2.82 and 4 at 3.04 Å) and 1 Sc at 2.88 Å", "Zn3": "4 Cu at 2.48 Å, 6 Zn (2 at 2.56, 2 at 2.66 and 2 at 2.78 Å) and 2 Sc at 3.10 Å [distorted icosahedron]", "Zn4": "5 Cu (2 at 2.46, 2 at 2.50 and 1 at 2.56 Å), 5 Zn at 2.56 to 2.84 Å and 2 Sc at 3.02 Å [distorted icosahedron]", "Zn5": "5 Cu (2 at 2.56, 2 at 2.61 and 1 at 2.68 Å), 8 Zn at 2.62 to 3.11 Å and 1 Sc at 2.96 Å"}, "lowest_mixture_of_other_formulas": [{"formula": "ScCu4Zn8", "space_group": "I4/mmm", "share_of_atoms": 0.544, "formation_energy_eV_per_atom": -0.201, "structure_is_from": "Alexandria"}, {"formula": "Cu5Zn8", "space_group": "I-43m", "share_of_atoms": 0.246, "formation_energy_eV_per_atom": -0.126, "structure_is_from": "the Materials Project"}, {"formula": "Sc2Cu7Zn3", "space_group": "Cm", "share_of_atoms": 0.21, "formation_energy_eV_per_atom": -0.251, "structure_is_from": "our own calculations"}], "energy_above_that_mixture_meV_per_atom": 6}, "structure": {"cell": {"a": 4.892, "b": 8.543, "c": 8.49}, "sites": [["Sc", "2a", 0, 0, 0], ["Cu", "2b", 0, 0.5, 0.2892], ["Cu", "8e", 0.2487, 0.2496, 0.7602], ["Zn", "2a", 0, 0, 0.3493], ["Zn", "2a", 0, 0, 0.6607], ["Zn", "2b", 0, 0.5, 0.7249], ["Zn", "4d", 0, 0.293, 0.5071], ["Zn", "4d", 0, 0.3467, 0.0138]], "relaxed_in": "r²SCAN", "before_relaxation": {"source": "a calculated one from the Alexandria database", "space_group": "Imm2", "cell": {"a": 4.958, "b": 8.691, "c": 8.609}, "sites": [["Sc", "2a", 0, 0, 0], ["Cu", "2b", 0, 0.5, 0.2893], ["Cu", "8e", 0.2486, 0.2495, 0.7607], ["Zn", "2a", 0, 0, 0.3477], ["Zn", "2a", 0, 0, 0.6619], ["Zn", "2b", 0, 0.5, 0.7249], ["Zn", "4d", 0, 0.2957, 0.5074], ["Zn", "4d", 0, 0.345, 0.0142]]}}, "notes_on_the_results": {"notes": ["The relaxed crystal is itself among the listed phases, one from Alexandria.", "No lower state came from starting with parallel or opposed spins."]}, "run_times": {"relaxation_and_ground_state": ["The learned potential PET-MAD, first guess at the structure, which DFT may not use (13 atoms): 10 s on 4 vCPUs (Intel Xeon).", "r²SCAN single point, 6 runs (13 atoms): from 37 s (180 k-points, light settings) to 74 s (180 k-points, spin-polarised, light settings) on 4 vCPUs (Intel Xeon), summing to 5.8 min.", "r²SCAN single point, 4 runs: from 27 s to 1.8 min (both of those: 26 atoms, 128 k-points, spin-polarised, light settings) on 16 vCPUs, summing to 3.8 min.", "r²SCAN relaxation, 2 runs (13 atoms): 11 s (256 k-points, 5 steps) and 14 s (500 k-points, 4 steps) on 16 vCPUs (AMD EPYC).", "r²SCAN single point with band energies (13 atoms, 256 k-points, bands at 228 k-points): 34 s on 16 vCPUs (Intel Xeon).", "Together these used 1.7 vCPU-hours."]}}